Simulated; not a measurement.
{"formula": "InSn2Bi", "space_group": "P4/mmm", "property": "band gap", "method": {"name": "HSE06, without phonons or spin–orbit coupling", "program": "dft", "known_error": "In our tests HSE06 closed several narrow gaps, of up to 0.3 eV, and an optical one of 0.75 eV. A zero can also be false where the real crystal has a lower symmetry."}, "structure": {"cell": {"a": 4.039, "c": 6.791}, "sites": [["In", "1a", 0, 0, 0], ["Sn", "2h", 0.5, 0.5, 0.2417], ["Bi", "1b", 0, 0, 0.5]], "relaxed_in": "r²SCAN+rVV10", "starting_structure": "a calculated one from the Alexandria database"}, "values": {"band_gap_eV": 0.0, "band_gap_with_spin_orbit_eV": null}, "ground_state": {"method": "r²SCAN+rVV10", "program": "dft", "energy_above_hull_meV_per_atom": 161, "band_gap_eV": 0.0, "band_gap_with_spin_orbit_eV": 0.0, "magnetic_order": "none"}, "notes_on_the_results": {"notes": ["HSE06 with spin–orbit coupling wasn't run, since so plain a metal would have no gap with it either."]}, "run_times": {"this_property": ["HSE06 single point with band energies (4 atoms, 128 k-points, bands at 9 k-points): 13 s on 16 vCPUs (AMD EPYC)."]}}